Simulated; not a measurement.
{"formula": "EuCm3(PO4)4", "space_group": "Cm", "property": "Bader charges", "method": {"name": "r²SCAN, with Bader's analysis of the density", "program": "our DFT code", "known_error": "In our tests on over 100 crystals, our DFT code's and VASP's mean charges of an element differed by 0.01 e in the median, and by about 0.3 e at most, in perchlorates, where our DFT code's match a calculation with all the electrons."}, "notes": ["A Bader charge is not an oxidation state: in a salt it's usually smaller, and in an alloy it also counts how the atoms share the space.", "Our own script averages the atoms' charges, and gives any maximum of the density on a bond between two like atoms of a non-metal or metalloid to those atoms.", "The values leave out spin–orbit coupling.", "The remaining notes are on the crystal's structure and ground state.", "Nearly all the compounds of Cm from which the hull is built are copies of like elements' compounds, so a missing competing phase is likelier than usual.", "r²SCAN puts Eu's filled 4f levels too high, which narrows the gap of a compound of divalent Eu or closes it, and its volume can be 5% too small. It also binds trivalent Eu too weakly, by about 0.6 eV for each Eu atom beyond its usual error, in our test against measurement.", "Beside the open 4f shell of trivalent Ce, Eu or Yb, the gap in r²SCAN usually opens at the 4f levels, and was 4 to 8 times too narrow in our tests on five oxides.", "r²SCAN can choose the wrong magnetic order, or give one to a crystal that really has none."], "caution": "The crystal's structure or ground state is in some doubt; see the notes after the results.", "values": {"mean_charges_e": {"Eu": 2.2, "Cm": 2.27, "P": 3.88, "O": -1.53}, "mean_basin_volumes_Å3": {"Eu": 14.6, "Cm": 16.3, "P": 2.8, "O": 14.6}}, "structure": {"cell": {"a": 9.389, "b": 7.06, "c": 9.39, "beta": 97.51}, "sites": [["Eu", "2a", -0.0002, 0, -0.0003], ["Cm", "2a", 0.1253, 0, 0.6247], ["Cm", "2a", 0.4999, 0, 0.4994], ["Cm", "2a", 0.625, 0, 0.1236], ["P", "2a", 0.2493, 0, 0.2483], ["P", "2a", 0.3741, 0, 0.8754], ["P", "2a", 0.751, 0, 0.7503], ["P", "2a", 0.875, 0, 0.3739], ["O", "2a", 0.2112, 0, 0.884], ["O", "2a", 0.24, 0, 0.4113], ["O", "2a", 0.3841, 0, 0.7124], ["O", "2a", 0.4123, 0, 0.2397], ["O", "2a", 0.712, 0, 0.3826], ["O", "2a", 0.741, 0, 0.9127], ["O", "2a", 0.8851, 0, 0.2113], ["O", "2a", 0.9144, 0, 0.7428], ["O", "4b", 0.1746, 0.3281, 0.6727], ["O", "4b", 0.1724, 0.1719, 0.1715], ["O", "4b", 0.4514, 0.328, 0.4514], ["O", "4b", 0.4511, 0.1724, 0.952]], "relaxed_in": "r²SCAN", "starting_structure": "a guess, made by putting other elements into another crystal's structure, with its cell estimated from like compounds, by learned potentials and a fit to DFT's volumes"}, "ground_state": {"method": "r²SCAN", "program": "our DFT code", "energy_above_hull_meV_per_atom": 9, "magnetic_order": "ferrimagnetic", "kind_of_order_is_decided_in_this_method": false}, "notes_on_the_results": {"notes": ["The remaining notes are on the crystal's structure and ground state.", "Its Eu has a moment of about 6 μB, which marks it as trivalent, or nearly so. The real trivalent ion has no moment in its ground state, since its orbital moment, which is left out here, cancels its spin. r²SCAN also puts its one empty majority-spin 4f level at or just above the Fermi level, which closes any real gap or makes it far too narrow.", "The magnetic order is undecided, since the lowest states are too close to rank with confidence."]}, "run_times": {"this_property": ["Our DFT code, r²SCAN single point with Bader charges (24 atoms, 128 k-points, spin-polarised): 2.0 min on 16 vCPUs (Intel Xeon)."]}}